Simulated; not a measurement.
{"formula": "LaRhPt2Ga4", "space_group": "R-3m", "property": "relaxed structure and formation energy", "method": {"name": "r²SCAN", "program": "our DFT code", "known_error": "On alloys and other crystals with few anions or none in our tests, it missed measured formation enthalpies by 0.05 eV per atom and volumes by 1.5% on average. Its competing phases and elements may have used any of our builds. Put on one zero, their energies agreed within 0.13 meV per atom in nine of ten, but about one magnetic run in fifty ended in another state."}, "notes": ["A learned potential took the relaxation's first steps, and DFT finished it. No distortion of lower symmetry was looked for, except any that an order of spins or orbitals brings, so the crystal may be unstable against one.", "The values with spin–orbit coupling rest on a further run, with no atom moved. All the others leave it out. In our tests on six compounds, our DFT code and VASP differed by 0.01 eV per atom on average in the coupling's effect on the formation energy.", "The hull is built from a list of measured and predicted phases of these elements, in the same method. Most of those were relaxed by a learned potential and then loosely by DFT, which in a few left the potential's cell as it was.", "In our tests the cohesive energies of 22 transition metals missed by 0.4 eV per atom on average, and a compound carries its elements' errors in proportion.", "The states at the Fermi level are averaged over about 0.1 eV.", "A label such as Ga1 counts that element's sites, in the structure's order.", "The formation energy is relative to double hcp La, fcc Rh, fcc Pt and α-Ga.", "Our list of phases has no other structure of this formula, so none was compared."], "structure": {"cell": {"a": 4.259, "c": 27.167}, "sites": [["La", "3a", 0, 0, 0], ["Rh", "3b", 0, 0, 0.5], ["Pt", "6c", 0, 0, 0.2323], ["Ga", "6c", 0, 0, 0.1337], ["Ga", "6c", 0, 0, 0.4035]], "relaxed_in": "r²SCAN", "before_relaxation": {"source": "a calculated one from the Alexandria database", "space_group": "R-3m", "cell": {"a": 4.306, "c": 27.027}, "sites": [["La", "3a", 0, 0, 0], ["Rh", "3b", 0, 0, 0.5], ["Pt", "6c", 0, 0, 0.2338], ["Ga", "6c", 0, 0, 0.133], ["Ga", "6c", 0, 0, 0.4019]]}}, "values": {"formation_energy_eV_per_atom": -0.809, "energy_above_hull_meV_per_atom": 106, "cohesive_energy_eV_per_atom": 4.82, "band_gap_eV": 0.0, "states_at_fermi_level_per_eV_per_atom": 0.32, "unenhanced_sommerfeld_coefficient_mJ_per_K2_per_mol_of_atoms": 0.76, "density_g_per_cm3": 10.63, "volume_Å3_per_atom": 17.78, "magnetic_order": "none", "formation_energy_with_spin_orbit_eV_per_atom": -0.795, "band_gap_with_spin_orbit_eV": 0.0, "states_at_fermi_level_with_spin_orbit_per_eV_per_atom": 0.33, "dimensions_of_bonding": 3, "is_polar": false, "nearest_neighbours_Å": {"Pt–Ga": 2.6, "Rh–Ga": 2.62, "La–Ga": 3.11}, "neighbours": {"La": "6 Ga at 3.11 Å [octahedron, angles 86 to 94°]", "Rh": "8 Ga at 2.62 Å and 6 Pt at 3.04 Å", "Pt": "7 Ga (3 at 2.60, 3 at 2.61 and 1 at 2.68 Å) and 3 Rh at 3.04 Å", "Ga1": "4 Pt (3 at 2.61 and 1 at 2.68 Å), 3 Rh at 2.62 Å and 6 Ga (3 at 3.00 and 3 at 3.04 Å)", "Ga2": "3 Pt at 2.60 Å, 1 Rh at 2.62 Å, 3 Ga at 3.00 Å and 3 La at 3.11 Å"}, "shortest_distances_of_other_pairs_Å": {"La–Pt": 3.69}, "lowest_mixture_of_other_formulas": [{"formula": "La2Pt3Ga5", "space_group": "Ibam", "share_of_atoms": 0.312, "formation_energy_eV_per_atom": -1.019, "structure_is_from": "Alexandria"}, {"formula": "LaPt3Ga5", "space_group": "Pnma", "share_of_atoms": 0.281, "formation_energy_eV_per_atom": -0.878, "structure_is_by_analogy": true}, {"formula": "RhGa", "space_group": "Pm-3m", "share_of_atoms": 0.25, "formation_energy_eV_per_atom": -0.727, "structure_is_from": "the Materials Project"}, {"formula": "LaPt2Ga2", "space_group": "P4/nmm", "share_of_atoms": 0.156, "formation_energy_eV_per_atom": -1.074, "structure_is_by_analogy": true}], "energy_above_that_mixture_meV_per_atom": 106}, "notes_on_the_results": {"notes": ["No lower state came from starting with parallel or opposed spins."]}, "run_times": {"relaxation_and_ground_state": ["The learned potential PET-MAD, first guess at the structure, which DFT may not use (8 atoms): 6 s on 4 vCPUs (AMD EPYC).", "Our DFT code, r²SCAN single point, 7 runs: from 8 s (8 atoms, 256 k-points, light settings) to 33 s (16 atoms, 128 k-points, spin-polarised, light settings) on 4 vCPUs (Intel Xeon), summing to 2.0 min.", "Our DFT code, r²SCAN single point, 2 runs (16 atoms, 128 k-points, spin-polarised, light settings): 17 to 22 s each on 16 vCPUs (Intel Xeon).", "Our DFT code, r²SCAN relaxation (8 atoms, 338 k-points, 5 steps): 9 s on 16 vCPUs (Intel Xeon).", "Our DFT code, r²SCAN single point with band energies (8 atoms, 392 k-points, bands at 180 k-points): 9 s on 16 vCPUs (Intel Xeon).", "Our DFT code, r²SCAN single point with density of states (8 atoms, 196 k-points, 1,568-point k-mesh for the density of states): 17 s on 4 vCPUs (Intel Xeon).", "Our DFT code, r²SCAN+SOC single point with density of states (8 atoms, 196 k-points, 1,568-point k-mesh for the density of states): 24 s on 16 vCPUs (Intel Xeon).", "Together these used 31 vCPU-minutes."]}}